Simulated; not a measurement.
{"formula": "NaLi2NpBr6", "space_group": "R3", "property": "magnetic ground state among collinear orders", "method": {"name": "r²SCAN+rVV10", "program": "dft", "known_error": "On compounds of Ce, Yb and the actinides in our tests, it told rightly whether a magnet has a net moment or is an antiferromagnet in 29 of 41, and gave moments to 30 of 43 that have no magnetic order."}, "notes": ["The moments are spins alone, and a site's is that within a sphere whose radius is about 0.4 of its atom's shortest bond.", "The values with spin–orbit coupling rest on a further run, with no atom moved and the spins started along c. All the others leave it out. A small change in an actinide's spin doesn't show that the coupling matters little.", "A partly filled 5f shell has several states in r²SCAN, and a calculation can end in one that is up to 0.1 eV per atom above the lowest, with another gap and another ranking of the magnetic orders.", "The moments on neptunium are the spins alone, without the orbital moment, which opposes the spin and is usually as large or larger. The real moments on neptunium, and their order, may be quite different, or they may vanish.", "The fillings of the 5f orbitals in these states weren't compared, so some of the difference between them may not be a coupling of the spins.", "r²SCAN puts the filled 5f levels of neptunium too high and the empty ones too low, so the real gap may be much wider than r²SCAN's, as it was by 1.5 to 2 eV in our tests of three dioxides."], "caution": "Some of these results are doubtful; see the notes after them.", "values": {"magnetic_order": "antiferromagnetic", "kind_of_order_is_decided_in_this_method": true, "net_moment_μB_per_formula_unit": 0.0, "site_moments_μB": {"Np": [3.76, -3.76]}, "with_spin_orbit": {"sizes_of_spin_moments_μB": {"Np": 3.63}}, "without_it_on_the_same_k_points": {"sizes_of_spin_moments_μB": {"Np": 3.76}}, "list_of_orders": [{"order": "the ground state's order (spins opposed in 2/3 of the Np–Np pairs at 7.09 Å and 2/3 at 7.55 Å)", "energy_meV_per_magnetic_atom": -70}, {"order": "parallel spins", "energy_meV_per_magnetic_atom": 0}, {"order": "spins opposed in none of the Np–Np pairs at 7.09 Å and all at 7.55 Å", "energy_meV_per_magnetic_atom": 0.0}, {"order": "spins opposed in 2/3 of the Np–Np pairs at 7.09 Å and 1/3 at 7.55 Å", "energy_meV_per_magnetic_atom": 3.3}]}, "structure": {"cell": {"a": 7.042, "c": 19.374}, "sites": [["Na", "3a", 0, 0, 0], ["Li", "3a", 0, 0, 0.1979], ["Li", "3a", 0, 0, 0.698], ["Np", "3a", 0, 0, 0.5057], ["Br", "9b", 0.0326, 0.3404, 0.77], ["Br", "9b", 0.0415, 0.702, 0.2714]], "relaxed_in": "r²SCAN+rVV10", "starting_structure": "a calculated one from the Alexandria database"}, "ground_state": {"method": "r²SCAN+rVV10", "program": "dft", "energy_above_hull_meV_per_atom": 45}, "notes_on_the_results": {"notes": ["By their coarse meshes of k-points, the list's energies can be several meV off.", "Spins are opposed in 2/3 of the Np–Np pairs at 7.04 Å and in 2/3 at 7.63 Å. The spins form alternating (012) layers, 5.2 Å apart. With its spins parallel, the net moment is 4.00 μB per formula unit, which counts the spin outside the spheres too.", "This is the lowest state found from four collinear starts. The list's distances and energies, per Np, are from rougher runs with fewer k-points, on the structure relaxed from parallel spins. With the two compared states relaxed and with the full k-points, this state lies 66 meV per Np below parallel spins."]}}